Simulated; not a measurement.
{"formula": "SrLa2Ni", "space_group": "C2/m", "property": "electric field gradients and quadrupole couplings", "method": {"name": "r²SCAN", "program": "our DFT code", "known_error": "In our tests on 74 crystals, 83 quadrupole couplings of various elements lay typically 10% from the measured ones, and within 25% four times in five, though small ones can be far off."}, "notes": ["The gradients are for atoms at rest. Vzz is the tensor's principal value of largest size. A coupling is the size of eQVzz/h, for the isotope's tabulated quadrupole moment Q (Stone, IAEA, INDC(NDS)-0833, 2021).", "The gradient at Ni is less sure than the known error says. In our repeats of gradients over 0.3 × 10²¹ V/m² that passed our other checks, our DFT code's and VASP's sizes differed by over a quarter at 17 of 48 sites of Ni and 12 of 44 of Ir, against 4% of all others."], "caution": "Some of these results are doubtful; see the notes after them.", "values": {"sites": {"Sr": {"Vzz_1e21_V_per_m2": -3.52, "asymmetry": 0.15, "isotope": "87Sr", "quadrupole_coupling_size_MHz": 25.9, "highest_NQR_line_MHz": 4.32}, "La": {"Vzz_1e21_V_per_m2": 6.41, "asymmetry": 0.8, "Vzz_axis": "towards a neighbouring Ni", "isotope": "139La", "quadrupole_coupling_size_MHz": 31.9, "highest_NQR_line_MHz": 6.37}, "Ni": {"Vzz_1e21_V_per_m2": 11.0, "asymmetry": 0.54, "isotope": "61Ni", "quadrupole_coupling_size_MHz": 43.2, "highest_NQR_line_MHz": 22.6}}}, "structure": {"cell": {"a": 7.182, "b": 4.059, "c": 10.507, "beta": 98.96}, "sites": [["Sr", "2a", 0, 0, 0], ["La", "4i", 0.2414, 0, 0.6504], ["Ni", "2d", 0, 0.5, 0.5]], "relaxed_in": "r²SCAN", "starting_structure": "a calculated one from the Alexandria database"}, "ground_state": {"method": "r²SCAN", "program": "our DFT code", "energy_above_hull_meV_per_atom": 76, "magnetic_order": "none"}, "notes_on_the_results": {"notes": ["At Sr and Ni, a coarser mesh of k-points may change the gradient by up to a quarter, or by 0.04 × 10²¹ V/m² where it is small.", "Where the asymmetry is near 1, Vzz's sign and axis say little.", "The remaining notes are on the crystal's structure and ground state.", "The crystal's relaxation began in space group R-3m with 4 atoms in the primitive cell, and didn't keep that symmetry.", "No moments are counted, by the atomic spheres and the net moment, but the run that gives the ground state's energy is spin-polarised, which the real crystal may not be. Its spin density's absolute value adds up to 0.34 μB per atom. Other results here may be for a state without spin."]}, "run_times": {"this_property": ["Our DFT code, r²SCAN single point with electric field gradients, 2 runs (8 atoms): 37 s (756 k-points) and 64 s (1,440 k-points) on 16 vCPUs (Intel Xeon)."]}}